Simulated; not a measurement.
{"series": "Knocking Hf, kicked with all its shared ligands, off a rearranged form of amorphous HfO₂ with F, along the normal, after a modification (6 in the cell, or 5.0 per nm²)", "what_changes": "the modifier, and with it the site", "about": "These values are gathered from the members' own records, and the series may have further members that aren't given here. A pair of members is compared in the methods that have both. The methods disagree on it if two put it in opposite orders, each by more than any stated margin, and it's otherwise too close to tell if one is within that margin. Signs are counted likewise. A percentage is null where the mean size is within the margin. Agreement between methods doesn't show that they're right.", "quantities": [{"quantity": "the least kick that takes it off, in eV"}, {"quantity": "the frozen removal energy, in eV", "methods_and_checks": ["In VASP, on few k-points. The energy to take the kicked atoms far away with every atom frozen, theirs and the slab's, as single points on the r²SCAN structure. The slab and the free atoms are each neutral, and each the lowest that a few starting spins led to. The other methods start from r²SCAN's electronic states, and only rVV10 has long-range dispersion. Nothing relaxes, so it's more than a desorption energy. It can't be measured."], "members": [{"member": "O replaced by 2 F: HfF₅ from atom 62, with 6 bonds to F and Hf", "note": "Its own record lists doubts.", "r²SCAN": 14.46, "r²SCAN+rVV10": 14.96, "PBEsol": 13.46, "RPBE": 11.27, "HSE06": 14.44}, {"member": "added HF: HfF₄(OH₂) from atom 63, with 4 bonds to F and Hf", "note": "Its own record lists doubts.", "r²SCAN": 7.18, "r²SCAN+rVV10": 7.68, "PBEsol": 6.66, "RPBE": 4.89, "HSE06": 6.7}], "agreement": {"margin": 0.1, "all methods": {"on_each_member's_sign": {"agree": 2, "disagree": 0}, "on_each_pair's_order": {"agree": 1, "disagree": 0}}, "r²SCAN+rVV10 against r²SCAN": {"on_each_member's_sign": {"agree": 2, "disagree": 0}, "on_each_pair's_order": {"agree": 1, "disagree": 0}, "mean_difference": 0.5, "mean_absolute_difference_as_percent_of_the_mean_size": 4.6, "mean_absolute_difference_in_changes_between_members_as_percent_of_their_mean_size": 0.0}, "PBEsol against r²SCAN": {"on_each_member's_sign": {"agree": 2, "disagree": 0}, "on_each_pair's_order": {"agree": 1, "disagree": 0}, "mean_difference": -0.76, "mean_absolute_difference_as_percent_of_the_mean_size": 7.0, "mean_absolute_difference_in_changes_between_members_as_percent_of_their_mean_size": 6.6}, "RPBE against r²SCAN": {"on_each_member's_sign": {"agree": 2, "disagree": 0}, "on_each_pair's_order": {"agree": 1, "disagree": 0}, "mean_difference": -2.74, "mean_absolute_difference_as_percent_of_the_mean_size": 25.3, "mean_absolute_difference_in_changes_between_members_as_percent_of_their_mean_size": 12.4}, "HSE06 against r²SCAN": {"on_each_member's_sign": {"agree": 2, "disagree": 0}, "on_each_pair's_order": {"agree": 1, "disagree": 0}, "mean_difference": -0.25, "mean_absolute_difference_as_percent_of_the_mean_size": 2.3, "mean_absolute_difference_in_changes_between_members_as_percent_of_their_mean_size": 6.3}}}]}